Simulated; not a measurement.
{"title": "PH₂* + H* → PH* + H₂(g), at two neighbouring atoms of a step's edge (Si–PH₂ and Si–H) on otherwise H-covered Si(001)-2×1 with unrebonded SB steps", "sort": "elimination from an adsorbed fragment", "process": "epitaxy on Si from the vapour, or its doping, pretreatment or contamination", "equation": "PH₂* + H* → PH* + H₂(g)", "surface": "H-covered Si(001)-2×1 with unrebonded SB steps: a strip of the top layer, three dimers long, that repeats every eight surface spacings. The steps cross its dimer rows, and each atom of their edges keeps a dangling bond. Each dangling bond bears H, except at the reacting site. The site is two neighbouring atoms of a step's edge (Si and Si), of which the first bears PH₂ and the second H. In the equation, * marks a group on the surface.", "series": [{"series": "elimination from an adsorbed fragment, as the face changes (reaction: PH₂* + H* → PH* + H₂(g); crystal: Si; cover of the other sites: H)", "what_changes": "the face", "here": "(001)-2×1 with unrebonded SB steps, at two neighbouring atoms of a step's edge (Si–PH₂ and Si–H)"}, {"series": "elimination from an adsorbed fragment, as the reaction changes (crystal: Si; face: (001)-2×1 with unrebonded SB steps; cover of the other sites: H; site: two neighbouring atoms of a step's edge)", "what_changes": "the reaction", "here": "PH₂* + H* → PH* + H₂(g), at two neighbouring atoms of a step's edge (Si–PH₂ and Si–H)"}], "method": {"slab": "The slab has 7 atomic layers, and was built at the bulk's r²SCAN+rVV10 lattice constants. Its lowest two layers are held, as is the underside's ending of H. The top's reconstruction and cover were chosen, and weren't tested against others. For this record DFT relaxed all but the 128 held atoms of the slab's 306 (Si₂₀₄PH₁₀₁), in a periodic cell of 15.37 by 30.75 Å at 90° (4.73 nm²) that is 25 Å high.", "dft": "Plane-wave PAW DFT in our DFT code, with a cutoff of 510 eV (around which the plane waves fade out), the single k-point (0.25, 0.25), Gaussian smearing of 0.02 eV and a dipole correction. Each gas is one molecule in a box, at the same cutoff. Structures were converged on r²SCAN+rVV10's own forces, to 0.03 eV/Å unless a doubt says otherwise, by our optimiser, in which a learned potential only chooses the next point. Each energy is then a single point with a search for lower electronic states, magnetic ones included. The values in HSE06-D3(BJ), rev-vdW-DF2 and RPBE are such single points on r²SCAN+rVV10's structures, and not those methods' own minima or saddles. RPBE has no dispersion term, so can put a state that dispersion binds, as it does a large adsorbed molecule, far too high.", "search": "Paths were searched with the potential PET-MAD (PET-MAD-S 1.6, learned from r²SCAN without spin), with D3(BJ) added. From 4 choices of reacting atoms it relaxed 97 poses with the bonds half made, tried to climb from 5 of them to saddles, and drove the bonds from 10 other starts, and found 13 paths, repeats included. The choices were of these sorts: the group's H leaves with the other site's H; the group's H leaves with the other site's H, and its P atom bonds to that site. 3 of the lowest paths were then tried in DFT. The record gives one that runs downhill from the gas if there is one, and otherwise the lowest, preferring those without side reactions. Each saddle has a negative curvature in DFT, and was followed down on both sides. A lower path, or another reaction altogether, may exist.", "clusters": "A value “on a cluster” is the slab's in HSE06-D3(BJ), plus the named method's less HSE06-D3(BJ)'s on H13PSi6, which is cut from each structure around the reacting atoms, with H on its 8 cut bonds. A gas is its own cluster. Those runs are our DFT code's, all-electron and scalar-relativistic, with the functionals in x2c-TZVPPall with added diffuse functions, and with no counterpoise correction. CCSD(T) is on restricted Hartree–Fock orbitals, with a frozen core and frozen natural orbitals, in x2c-TZVPPall, and MP2 adds the step to x2c-QZVPPall with diffuse functions, without extrapolating. Whatever the cluster leaves out, such as most of a molecule's binding by dispersion, stays the hybrid's. As a test of the cut, the change from r²SCAN+rVV10 to HSE06-D3(BJ) in the reaction energy differs by 0.01 eV between cluster and slab, or 1% of that value.", "zero_point_terms": "They are harmonic, from the vibrations of 10 atoms at and around the reacting bonds, with all the others held. Each is for r²SCAN+rVV10's own states, and needn't suit a method whose value is between others."}, "known_errors": ["This sort of step hasn't been checked against measurements. Where 17 of our saddles' energies from the gas were set against experiments, mostly for small molecules on silicon and metals, r²SCAN+rVV10 was off by 0.38 eV on average (70% of their mean size), and too low in 16. On the same structures the error was 0.30 eV (55%) in rev-vdW-DF2, 0.28 eV (51%) in RPBE.", "In 94 random steps of this kind, a second search with two to four times the tries found a path more than 0.1 eV lower, or one with no barrier, in 6, where barriers averaged 1.0 eV. Six slower ones hadn't ended, and neither search can find a mechanism that wasn't among its routes.", "On our structures, mostly of non-metals, VASP's single points repeated 133 of r²SCAN+rVV10's barriers to 0.008 eV on average (1% of their mean size), and 159 reaction energies to 0.012 eV (1%). A finer k-mesh moved such values by under 0.01 eV on average (under 1%), and by 0.17 eV at most.", "Energies are electronic ones, extrapolated to no smearing, with no zero-point, thermal or entropy terms and no spin–orbit coupling. They hold for this slab and coverage, and the slab's size wasn't varied for this case."], "reacting_bonds": {"site_and_mechanism": "the group's H leaves with the other site's H, and its P atom bonds to that site", "bonds_to_form": ["H305–H303", "P304–Si28"], "bonds_to_break": ["P304–H305", "Si28–H303"]}, "outcome": "One saddle was found on the path.", "values": [{"quantity": "barrier", "definition": "The energy of the saddle less that of the surface before the step.", "eV": {"r²SCAN+rVV10": 2.28, "CCSD(T) on a cluster": null, "HSE06-D3(BJ)": 2.35, "rev-vdW-DF2": 2.16, "RPBE": 2.24, "ωB97M-V on a cluster": null}, "agreement": "The slab's 3 methods with dispersion span 0.19 eV, or 8% of r²SCAN+rVV10's value.", "zero_point_term_to_add_eV": {"r²SCAN+rVV10": -0.11}}, {"quantity": "reverse barrier", "definition": "The energy of the saddle less that of the path's end.", "eV": {"r²SCAN+rVV10": 1.13, "CCSD(T) on a cluster": null, "HSE06-D3(BJ)": 1.19, "rev-vdW-DF2": 1.19, "RPBE": 1.27, "ωB97M-V on a cluster": null}, "agreement": "The slab's 3 methods with dispersion span 0.06 eV, or 5% of r²SCAN+rVV10's value.", "zero_point_term_to_add_eV": {"r²SCAN+rVV10": -0.01}}, {"quantity": "reaction energy", "definition": "The energy of the products apart less that of the surface before the step. It's negative where the step releases energy. The surface after was relaxed from this path's end, and may not be in its lowest form.", "eV": {"r²SCAN+rVV10": 1.2, "CCSD(T) on a cluster": 1.24, "HSE06-D3(BJ)": 1.24, "rev-vdW-DF2": 1.04, "RPBE": 0.93, "ωB97M-V on a cluster": 1.29}, "agreement": "The slab's 3 methods with dispersion agree on the sign, and span 0.20 eV, or 17% of r²SCAN+rVV10's value. RPBE, without dispersion, has the same sign as r²SCAN+rVV10.", "zero_point_term_to_add_eV": {"r²SCAN+rVV10": -0.15}}, {"quantity": "reaction energy before anything leaves", "definition": "The energy of the path's end less that of the surface before the step.", "eV": {"r²SCAN+rVV10": 1.15, "CCSD(T) on a cluster": 1.18, "HSE06-D3(BJ)": 1.16, "rev-vdW-DF2": 0.97, "RPBE": 0.97, "ωB97M-V on a cluster": 1.21}, "agreement": "The slab's 3 methods with dispersion agree on the sign, and span 0.19 eV, or 17% of r²SCAN+rVV10's value. RPBE, without dispersion, has the same sign as r²SCAN+rVV10.", "zero_point_term_to_add_eV": {"r²SCAN+rVV10": -0.11}}, {"quantity": "desorption energy of what leaves", "definition": "The energy of the products apart less that of the path's end. It includes the surface's relaxation afterwards, and no barrier to it was searched for.", "eV": {"r²SCAN+rVV10": 0.06, "CCSD(T) on a cluster": 0.07, "HSE06-D3(BJ)": 0.08, "rev-vdW-DF2": 0.07, "RPBE": -0.03, "ωB97M-V on a cluster": 0.08}, "agreement": "The slab's 3 methods with dispersion agree on the sign, and span 0.02 eV.", "zero_point_term_to_add_eV": {"r²SCAN+rVV10": -0.04}}], "rate_constants": {"about": "log₁₀ of rates in s⁻¹ over one saddle at one site, by harmonic transition-state theory. Each takes its method's energies, and r²SCAN+rVV10's quantum vibrations of the atoms that the zero-point terms cover, with those under 50 cm⁻¹ raised to that. The spread is that of the methods with dispersion. It isn't the whole error, since tunnelling, other paths, anharmonic motion and the other atoms' entropy are left out. None is given where a barrier is too low for the theory, or from a molecule that the method binds by under 3kT. They haven't been checked against measurements, and aren't rates of growth or etching.", "tables": [{"of": "From the surface before the step over the saddle.", "rates": [{"celsius": 400, "log10_per_second": {"r²SCAN+rVV10": -3.0, "HSE06-D3(BJ)": -3.5, "rev-vdW-DF2": -2.1, "RPBE": -2.7}, "spread_in_decades": 1.4}, {"celsius": 600, "log10_per_second": {"r²SCAN+rVV10": 0.9, "HSE06-D3(BJ)": 0.5, "rev-vdW-DF2": 1.6, "RPBE": 1.1}, "spread_in_decades": 1.1}, {"celsius": 800, "log10_per_second": {"r²SCAN+rVV10": 3.4, "HSE06-D3(BJ)": 3.0, "rev-vdW-DF2": 3.9, "RPBE": 3.5}, "spread_in_decades": 0.9}, {"celsius": 1000, "log10_per_second": {"r²SCAN+rVV10": 5.0, "HSE06-D3(BJ)": 4.8, "rev-vdW-DF2": 5.5, "RPBE": 5.2}, "spread_in_decades": 0.7}]}]}, "notes": ["Where two minima follow each other on the path, the saddle between them wasn't located. They can differ in conformation or in bonding.", "CCSD(T) on a cluster gave no energy for the saddle. A closed shell or a doublet on the cluster can't stand for the slab's spin.", "ωB97M-V on a cluster gave no energy for the saddle. A closed shell or a doublet on the cluster can't stand for the slab's spin."], "states": {"about": "All of these are r²SCAN+rVV10's, unless a key names another method. An atom's number is its place in the cell, and a bonded neighbour is any atom within about 1.3 times the sum of the covalent radii, which at a saddle can be a mere contact. Energies count from the surface before the step, with any arriving gas far away. An imaginary wavenumber is from DFT's curvature along a direction that the optimiser's model gave, so its size is a lower limit. Stiff vibrations are the harmonic ones above 1300 cm⁻¹, of the atoms around the reacting bonds alone. Bader's charges are left out where their basins were doubtful, and on a slab with covalent bonds between like atoms, where their signs can mislead. Löwdin's are on another scale, and are too positive by the electrons that their orbitals miss, as their mean shows. Atoms' moments are Hirshfeld's. A slab's gap and edges are those of the whole thin slab at its k-points, surface states and underside included, so they aren't the material's own. Those points omit Γ, so they can overstate even the slab's gap, and serve only to compare states. Where a molecule has no bound empty level, its LUMO is a state of its box. The dipole is the whole cell's, and is positive where its positive end is on top.", "in_order": [{"state": "the surface before the step", "is": "a minimum", "energy_eV": 0.0, "lengths_Å": {"H305–H303": 2.81, "P304–Si28": 4.55, "P304–H305": 1.42, "Si28–H303": 1.5}, "stiff_vibrations_per_cm": [2135, 2161, 2365, 2375], "bonded_neighbours_Å": {"Si28": "H303 1.50, Si59 2.34, Si4 2.36, Si60 2.37", "H303": "Si28 1.50", "P304": "H306 1.42, H305 1.42, Si27 2.28", "H305": "P304 1.42"}, "loewdin_charges_e": {"Si28": 0.13, "H303": -0.06, "P304": -0.02, "H305": 0.04, "mean of all atoms": 0.04}, "gap_eV": {"r²SCAN+rVV10": 1.97, "HSE06-D3(BJ)": 2.43}, "band_edges_from_the_vacuum_eV": {"r²SCAN+rVV10": {"highest_filled": -5.38, "lowest_empty": -3.41}, "HSE06-D3(BJ)": {"highest_filled": -5.64, "lowest_empty": -3.21}}, "dipole_e_Å": 0.47}, {"state": "the path's start", "is": "a minimum", "energy_eV": -0.01, "lengths_Å": {"H305–H303": 3.29, "P304–Si28": 4.28, "P304–H305": 1.42, "Si28–H303": 1.5}}, {"state": "the saddle", "is": "a saddle", "energy_eV": 2.28, "lengths_Å": {"H305–H303": 0.77, "P304–Si28": 4.67, "P304–H305": 2.43, "Si28–H303": 2.41}, "angles_deg": {"P304–H305–H303": 146, "Si28–H303–H305": 140, "H305–P304–Si28": 36, "H303–Si28–P304": 37}, "imaginary_wavenumber_per_cm": 123, "stiff_vibrations_per_cm": [2164, 2324, 3743], "bonded_neighbours_Å": {"Si28": "Si59 2.32, Si4 2.34, Si60 2.35", "H303": "H305 0.77", "P304": "H306 1.43, Si27 2.23", "H305": "H303 0.77"}, "loewdin_charges_e": {"Si28": 0.04, "H303": 0.0, "P304": -0.06, "H305": 0.03, "mean of all atoms": 0.04}, "moments_muB": {"cell": 0.0, "P304": 0.59, "Si28": -0.45}, "gap_eV": {"r²SCAN+rVV10": 1.0, "HSE06-D3(BJ)": 1.34}, "dipole_e_Å": 0.32}, {"state": "intermediate 1", "is": "a minimum", "energy_eV": 2.11, "lengths_Å": {"H305–H303": 0.74, "P304–Si28": 3.98, "P304–H305": 4.83, "Si28–H303": 3.86}}, {"state": "the path's end", "is": "a minimum", "energy_eV": 1.15, "lengths_Å": {"H305–H303": 0.74, "P304–Si28": 2.36, "P304–H305": 3.4, "Si28–H303": 3.47}, "stiff_vibrations_per_cm": [2158, 2329, 4387], "bonded_neighbours_Å": {"Si28": "Si59 2.31, Si4 2.34, Si60 2.45, P304 2.36", "H303": "H305 0.74", "P304": "H306 1.43, Si28 2.36, Si27 2.37", "H305": "H303 0.74"}, "loewdin_charges_e": {"Si28": 0.11, "H303": 0.04, "P304": -0.06, "H305": 0.03, "mean of all atoms": 0.04}, "gap_eV": {"r²SCAN+rVV10": 1.89, "HSE06-D3(BJ)": 2.36}, "dipole_e_Å": 0.48}, {"state": "the surface after the step", "is": "a minimum", "lengths_Å": {"P304–Si28": 2.36}, "stiff_vibrations_per_cm": [2159, 2328], "bonded_neighbours_Å": {"Si28": "Si59 2.31, Si4 2.34, Si60 2.45, P304 2.36", "P304": "H306 1.43, Si28 2.36, Si27 2.36"}, "loewdin_charges_e": {"Si28": 0.1, "P304": -0.06, "mean of all atoms": 0.04}, "gap_eV": {"r²SCAN+rVV10": 1.88, "HSE06-D3(BJ)": 2.35}, "band_edges_from_the_vacuum_eV": {"r²SCAN+rVV10": {"highest_filled": -5.35, "lowest_empty": -3.47}, "HSE06-D3(BJ)": {"highest_filled": -5.6, "lowest_empty": -3.25}}, "dipole_e_Å": 0.48}, {"state": "the leaving gas", "is": "a molecule of H₂", "lengths_Å": {"H305–H303": 0.74}, "stiff_vibrations_per_cm": [4432], "bonded_neighbours_Å": {"H303": "H305 0.74", "H305": "H303 0.74"}, "loewdin_charges_e": {"H303": 0.04, "H305": 0.04, "mean of all atoms": 0.04}, "homo_lumo_gap_eV": {"r²SCAN+rVV10": 10.91, "HSE06-D3(BJ)": 11.49}}]}, "structures": {"about": "Positions in Å of the reacting groups and the atoms that hold them, with the vacuum along +z. The slab is periodic in its plane, so two bonded atoms may be printed a cell apart. The minima and saddles are r²SCAN+rVV10's.", "the path's start": "Si4 10.81 15.41 14.99; Si27 7.78 13.54 13.80; Si28 11.47 13.49 13.78; Si59 9.61 13.39 12.35; Si60 13.45 13.49 12.50; H303 11.47 12.28 14.66; P304 7.84 12.03 15.52; H305 8.69 12.86 16.31; H306 8.93 11.26 15.03", "the saddle": "Si4 10.81 15.43 15.01; Si27 7.71 13.51 13.82; Si28 11.46 13.59 13.72; Si59 9.58 13.37 12.37; Si60 13.47 13.47 12.50; H303 10.49 11.83 15.06; P304 7.42 12.03 15.47; H305 9.80 11.56 15.26; H306 6.35 11.36 14.80", "the path's end": "Si4 10.80 15.45 14.99; Si27 8.01 13.49 13.78; Si28 11.21 13.50 13.77; Si59 9.61 13.57 12.10; Si60 13.36 13.38 12.61; H303 13.06 12.11 16.36; P304 9.61 12.00 14.68; H305 12.61 11.53 16.22; H306 9.62 12.38 16.05"}, "run_times": ["relaxations with the learned potential PET-MAD and D3(BJ) (306 atoms): 204 s on 8 vCPUs (AMD EPYC).", "search for the step's paths with the learned potential PET-MAD and D3(BJ) (306 atoms): 4,591 s on 16 vCPUs (AMD EPYC).", "r²SCAN+rVV10 relaxation in our DFT code, with the learned potential PET-MAD choosing the steps, 2 runs (304 to 306 atoms): 119 to 210 s each on 16 vCPUs (AMD EPYC).", "a run of our DFT code that needed more memory, 10 runs (304 to 306 atoms): 147 to 415 s each on 16 vCPUs (AMD EPYC, Intel Xeon).", "r²SCAN+rVV10 single point in our DFT code, with a search for lower electronic states, 8 runs (304 to 306 atoms): 166 to 840 s each on 32 vCPUs (AMD EPYC, Intel Xeon).", "r²SCAN+rVV10 search for saddles and their ends in our DFT code, with the learned potential PET-MAD choosing the steps (306 atoms): 10,172 s on 16 vCPUs (AMD EPYC).", "r²SCAN+rVV10 relaxation of a molecule in our DFT code, with the learned potential PET-MAD choosing the steps (2 atoms): 23 s on 8 vCPUs (AMD EPYC).", "r²SCAN+rVV10 single point of a molecule in our DFT code, with a search for lower electronic states (2 atoms): 24 s on 8 vCPUs (Intel Xeon).", "rev-vdW-DF2 single point of a molecule in our DFT code, with a search for lower electronic states (2 atoms): 16 s on 8 vCPUs (Intel Xeon).", "RPBE single point of a molecule in our DFT code, with a search for lower electronic states (2 atoms): 10 s on 8 vCPUs (Intel Xeon).", "HSE06-D3(BJ) single point of a molecule in our DFT code, with a search for lower electronic states (2 atoms): 12 s on 8 vCPUs (Intel Xeon).", "rev-vdW-DF2 single point in our DFT code, with a search for lower electronic states (306 atoms): 200 s on 32 vCPUs (AMD EPYC).", "RPBE single point in our DFT code, with a search for lower electronic states (306 atoms): 196 s on 16 vCPUs (AMD EPYC).", "HSE06-D3(BJ) single point in our DFT code, with a search for lower electronic states (306 atoms): 46 s on one H200.", "rev-vdW-DF2 single points on 3 structures in our DFT code, with a search for lower electronic states (306 atoms): 538 s on 32 vCPUs (AMD EPYC).", "RPBE single points on 3 structures in our DFT code, with a search for lower electronic states (306 atoms): 785 s on 16 vCPUs (AMD EPYC).", "HSE06-D3(BJ) single points on 3 structures in our DFT code, with a search for lower electronic states (306 atoms): 133 s on one H200.", "r²SCAN+rVV10 force constants by finite differences in our DFT code, 4 runs (304 to 306 atoms): 1,742 to 6,600 s each on 16 vCPUs (AMD EPYC, Intel Xeon).", "r²SCAN+rVV10 force constants by finite differences in our DFT code (2 atoms): 32 s on 8 vCPUs (Intel Xeon).", "single points of a molecule or a capped cluster in HSE06-D3(BJ), ωB97M-V, r²SCAN+rVV10, in a triple-zeta basis, in our DFT code, 4 runs (2 to 20 atoms): 21 to 170 s each on 8 vCPUs (Intel Xeon).", "CCSD(T) of a molecule or a capped cluster in a triple-zeta basis, with MP2 in a quadruple-zeta one, in our DFT code, 3 runs (18 to 20 atoms): 124 to 330 s each on 16 vCPUs (Intel Xeon, Intel Xeon 6975P-C).", "CCSD(T) of a molecule or a capped cluster in a triple-zeta basis, with MP2 in a quadruple-zeta one, in our DFT code (2 atoms): 17 s on 8 vCPUs (Intel Xeon)."]}